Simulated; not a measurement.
{"formula": "VN", "space_group": "Fm-3m", "property": "relaxed structure and ground state", "method": {"name": "revPBE+D3", "program": "dft", "in_general": "The crystal is relaxed with density functional theory in a plane-wave PAW code, using revPBE+D3, with spin. That is revPBE, a GGA functional, with the D3(BJ) correction for dispersion forces. DFT starts from a learned potential's guess (PET-MAD or PET-OMat) where that lies near the starting structure, and from the starting structure too where the guess goes far. A few collinear magnetic orders are tried wherever a moment survives, and the relaxation keeps the starting symmetry unless such an order lowers it. All this is at 0 K, for perfectly ordered crystals, without zero-point energy, spin–orbit coupling or a Hubbard U."}, "values": {"volume_Å3_per_atom": 8.36, "density_g_per_cm3": 6.45, "formation_energy_eV_per_atom": -1.052, "band_gap_eV": 0.0, "magnetic_order": "none"}, "structure": {"cell": {"a": 4.059}, "sites": [["V", "4a", 0, 0, 0], ["N", "4b", 0.5, 0.5, 0.5]], "relaxed_in": "revPBE+D3", "starting_structure": "a measured one from the Crystallography Open Database", "before_relaxation": {"space_group": "Fm-3m", "cell": {"a": 4.133}, "sites": [["V", "4a", 0, 0, 0], ["N", "4b", 0.5, 0.5, 0.5]]}}, "measured": ["Measured at an unlisted temperature: a = 4.133 Å (Sharygin et al., Minerals, 2020; COD 1557477). The relaxed volume is 5.3% smaller."], "notes_on_the_results": {"notes": ["Relaxed VN: space group Fm-3m, 2 atoms in the primitive cell, 8.36 Å³ per atom, 6.45 g/cm³", "Neighbours: V has 6 N at 2.03 Å and 12 V at 2.87 Å [VN₆ octahedron]. N has 6 V at 2.03 Å.", "Formation energy: −1.052 eV per atom, from bcc V (space group Im-3m) and N₂ molecules.", "Magnetism: no moments.", "This is the lowest state found from five collinear starts. On the structure relaxed from parallel spins, rougher runs with fewer k-points give the states these energies in meV per V, by the share of V–V pairs that are opposed: 2/3 at 2.87 Å (0.2 μB on V), −0.4; no moments, 0. With each relaxed and with the full k-points, none of them keeps its moments.", "Band gap (revPBE+D3): none, so it is a metal. The density of states at the Fermi level, averaged over about 0.1 eV, is 0.82 per eV per atom."]}, "run_times": {"this_calculation": ["revPBE+D3 single point, 9 runs: from 1 s (2 atoms, 8×8×8 k-mesh, spin-polarised) to 13 s (4 atoms, 1,728 k-points, spin-polarised, light settings) on 4 vCPUs (Intel Xeon), summing to 36 s.", "revPBE+D3 relaxation, 5 runs: from 8 s (2 atoms, 23×23×23 k-mesh, 4 steps) to 16 s (4 atoms, 1,134 k-points, spin-polarised, 4 steps) on 4 vCPUs (Intel Xeon), summing to 52 s.", "revPBE+D3 single point with band energies (2 atoms, 14×14×14 k-mesh, bands at 376 k-points): 2 s on 4 vCPUs (Intel Xeon).", "s-dftd3, D3 dispersion energies at several volumes (2 atoms): 1 s on 4 vCPUs (Intel Xeon).", "Together these used 6.1 vCPU-minutes."]}}